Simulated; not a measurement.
{"formula": "Cr3Ru", "space_group": "P4/mmm", "property": "Bader charges", "method": {"name": "r²SCAN, with Bader's analysis of the density", "program": "our DFT code", "known_error": "In our tests on over 100 crystals, our DFT code's and VASP's mean charges of an element differed by 0.01 e in the median, and by about 0.3 e at most, in perchlorates, where our DFT code's match a calculation with all the electrons."}, "notes": ["Sites are numbered by element in the order of the structure's list, and are given only where an element's atoms differ by 0.05 e or more.", "A Bader charge is not an oxidation state: in a salt it's usually smaller, and in an alloy it also counts how the atoms share the space.", "Our own script averages the atoms' charges, and gives any maximum of the density on a bond between two like atoms of a non-metal or metalloid to those atoms.", "Electrons between the atoms, as in an electride, count as an atom's unless the density has a maximum there.", "The remaining notes are on the crystal's structure and ground state.", "r²SCAN puts the magnetic metals Cr, Fe and Co too low in energy beside many of their compounds, so one that has been made can seem unstable, most of all where that element is among its competing phases.", "r²SCAN can give a metal moments that are too large, or that the real one lacks, and can choose the wrong order."], "structure": {"cell": {"a": 2.927, "c": 6.054}, "sites": [["Cr", "1a", 0, 0, 0], ["Cr", "2h", 0.5, 0.5, 0.2391], ["Ru", "1b", 0, 0, 0.5]], "relaxed_in": "r²SCAN", "starting_structure": "a calculated one from the Alexandria database"}, "values": {"mean_charges_e": {"Cr": 0.3, "Ru": -0.9}, "charges_of_unlike_sites_e": {"Cr1": 0.06, "Cr2": 0.42}, "mean_basin_volumes_Å3": {"Cr": 11.5, "Ru": 17.2}}, "ground_state": {"method": "r²SCAN", "program": "our DFT code", "energy_above_hull_meV_per_atom": 122, "magnetic_order": "ferrimagnetic"}, "run_times": {"this_property": ["Our DFT code, r²SCAN single point with Bader charges (4 atoms, 4,046 k-points, spin-polarised): 67 s on 4 vCPUs (AMD EPYC)."]}}